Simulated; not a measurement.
{"title": "SF₄ breaking its S–F bond, on bare Cu₂O(111)", "sort": "an etchant's dissociation", "process": "chemical etching, by neutral molecules or atoms in a vacuum, with no ions, light or solvent", "equation": "the surface + SF₄(g) → F (on 1 Cu) + SF₃ (on 1 O), with the surface's Cu57–Cu78, Cu77–Cu86, Cu78–Cu85, Cu78–Cu90 and Cu80–Cu88 formed, and Cu77–Cu84, Cu77–Cu91, Cu78–Cu86, Cu78–Cu92 and Cu79–Cu89 parted", "notation": "A star marks an atom that is bound to the rest of the solid, a dot a dangling bond, and (g) one molecule or atom in the gas.", "surface": "bare Cu₂O(111).", "molecules": ["SF₄, sulfur tetrafluoride"], "series": [{"series": "A molecule breaks one of its bonds on a bare surface (the surface: bare Cu₂O(111))", "what_changes": "the etchant", "here": "SF₄"}, {"series": "A molecule breaks one of its bonds on a bare surface (the etchant: SF₄)", "what_changes": "the surface and its site", "here": "bare Cu₂O(111)"}], "method": {"slab": "The slab was cut from the bulk crystal, with 4 trilayers, of which the lowest 2 are held. Its back is bare and relaxed. For this record DFT relaxed all but the 48 held atoms of the slab's 96 (Cu₆₄O₃₂), in a periodic cell of 11.96 by 11.96 Å at 120° (1.24 nm²) that is 25 Å high. The cell's sides and the held atoms' places were set beforehand, with our DFT code, another plane-wave PAW code.", "dft": "Plane-wave PAW DFT in VASP 6.6.1, with a cutoff of 500 eV, the Γ point alone, Gaussian smearing of 0.01 eV and a dipole correction. Each gas is one molecule in a box, at the same cutoff. The PAW datasets are VASP's Cu_GW, F_GW_new, O_GW_new and S_h, whose projectors are applied in real space on slabs. Structures were converged on r²SCAN+rVV10's own forces, to 0.03 eV/Å unless a doubt says otherwise, by our optimiser, in which a learned potential only chooses the next point. Each energy is then a single point from a fresh start, with its total moment held at a whole number. Where a closed shell on a slab had orbitals that polarise easily, or a narrow gap, a start with opposed moments was tried too, and a triplet if that won, if the gap was narrow or, in r²SCAN+rVV10, if one atom had filled and empty levels close together. A molecule with a small gap was tried at other total moments. Other methods began from r²SCAN+rVV10's moments, and on a slab kept an open shell's total. The lowest state is given, and that search can miss a lower one. The values in HSE06-D3(BJ), rev-vdW-DF2 and RPBE are such single points on r²SCAN+rVV10's structures, and not those methods' own minima or saddles. RPBE has no dispersion term, so can put a state that dispersion binds, as it does a large adsorbed molecule, far too high. Short launches in RPBE start each run, seed its spins, and print the charges of r²SCAN+rVV10's orbitals, which they then hold still. Their energies and forces, of which VASP can warn, aren't used. HSE06's exact exchange is on VASP's coarser grid (PRECFOCK = Fast), which by an estimate puts about 1% of such cases off by 0.02 to 0.05 eV, or over 10% of a small value.", "search": "Paths were searched with the potential PET-MAD (PET-MAD-S 1.6, learned from r²SCAN without spin), with D3(BJ) added. From 4 choices of reacting atoms it relaxed 108 poses with the bonds half made, tried to climb from 18 of them to saddles, and drove the bonds from 10 other starts, and found 14 paths, repeats included. One of the lowest paths was then tried in DFT. A lower path, or another reaction altogether, may exist. Any barrier between the gas and the path's start wasn't searched for in DFT. Beside those counts, a second search from 31 new starts, with another learned potential, offered DFT two further paths. The lowest product was sought from poses of the whole gas, and then by 183 relaxations in another learned potential, with the fragments set down at random sites or as in like cases' products. DFT relaxed 5 of the forms that those searches gave. The times that are listed leave out those searches' runs on the potentials.", "zero_point_terms": "They are harmonic, from the vibrations of 12 atoms at and around the reacting bonds, with all the others held. DFT's are from central differences of 0.03 Å, which soften the turning of an X–H, so that a free H₂'s or HF's reads up to about 200i cm⁻¹. "}, "known_errors": ["This sort of step hasn't been checked against measurements. Where 17 saddles from the same search were set against experiments, mostly for small molecules on silicon and metals, r²SCAN+rVV10's energy from the gas was off by 0.38 eV on average (70% of their mean size), and too low in 16. These checks, and any counts of repeated searches, are from calculations in our DFT code, another code. The quickest 26 of 28 steps that were searched afresh in both codes had the same sort of outcome, though in one a search found only a part of the path. Their r²SCAN+rVV10 barriers and other energies differed by a mean 0.018 eV (under 2%), and by at most 0.05 eV but for two reaction energies (0.13 and 0.28 eV), whose searches probably found different products. The other 2 weren't compared.", "In a random 44 steps with a whole barrier, a harder search from another seed moved that by a mean 0.04 eV (3%), and lowered no highest saddle by over 0.05 eV, but in two it found only a barrier 0.3 or 0.5 eV (5 or 48%) higher. Of eight with a partial or stray path, it lowered one by 1.05 eV (75% of those barriers' mean). Of 11 with no barrier, it gave a saddle in one. ", "Energies are electronic ones, extrapolated to no smearing, with no zero-point, thermal or entropy terms and no spin–orbit coupling. They hold for this slab and coverage, and the slab's size wasn't varied for this case."], "doubts": ["Some of these results are doubtful; see the notes after them."], "reacting_bonds": {"mechanism_searched": "One S–F bond parts. The halves were drawn towards open atoms of the surface, but are free to end anywhere, or to part further.", "site_and_mechanism": "with F drawn to Cu and S to O", "bonds_to_break": ["F100–S97"], "pairs_that_the_search_drew_together": ["Cu77–F100", "O94–S97"]}, "outcome": "No barrier was found along this path. DFT followed it downhill to the reacted state. It starts 0.18 eV below the reactants apart, with the gas's nearest atom 3.2 Å from one of the surface's. The gas can also stay whole, as the adsorbed complex, and the barrier from that is unknown. The lowest product found with no other bond of the gas parted is another form of F (on 1 Cu) + SF₃ (on 1 O).", "values": [{"quantity": "barrier from the path's start to its end, for a later part of the step", "definition": "No saddle was found, in r²SCAN+rVV10. The other methods didn't test that.", "eV": {"r²SCAN+rVV10": 0.0}}, {"quantity": "adsorption energy", "definition": "The energy of the adsorbed complex less that of the reactants apart. It's negative where the gas binds, before it reacts. Only places near the reacting sites were searched.", "eV": {"r²SCAN+rVV10": -0.92, "HSE06-D3(BJ)": -0.66, "rev-vdW-DF2": -0.75, "RPBE": -0.02}, "agreement": "The slab's 3 methods with dispersion agree on the sign, and span 0.26 eV, or 28% of r²SCAN+rVV10's value.", "zero_point_term_to_add_eV": {"r²SCAN+rVV10": 0.0}}, {"quantity": "reaction energy", "definition": "The energy of the path's end less that of the reactants apart. It's negative where the step releases energy. The product is the minimum in which this path ends, and may not be the lowest.", "eV": {"r²SCAN+rVV10": -0.99, "HSE06-D3(BJ)": -0.9, "rev-vdW-DF2": -0.85, "RPBE": -0.11}, "agreement": "The slab's 3 methods with dispersion agree on the sign, and span 0.14 eV, or 14% of r²SCAN+rVV10's value. RPBE, without dispersion, has the same sign as r²SCAN+rVV10.", "zero_point_term_to_add_eV": {"r²SCAN+rVV10": 0.0}}, {"quantity": "reaction energy to the lowest product found", "definition": "The energy of the same bond's splitting, to the lowest product of a separate search over sites and conformers, which a learned potential proposed and DFT relaxed. No path to that product was calculated. This case's series take this value. In it S97 is bonded to F99, O93, F101 and F100; F98 is bonded to Cu80. The lowest product also has Cu61–Cu81 formed, which its energy includes.", "eV": {"r²SCAN+rVV10": -1.31, "HSE06-D3(BJ)": -1.17, "rev-vdW-DF2": -0.96, "RPBE": -0.16}, "agreement": "The slab's 3 methods with dispersion agree on the sign, and span 0.35 eV, or 27% of r²SCAN+rVV10's value. RPBE, without dispersion, has the same sign as r²SCAN+rVV10."}], "notes": ["The search met a form of the surface 0.12 eV below the one that it began from, and energies count from the lower. A state that doesn't share that form may be too high by about as much."], "states": {"about": "All of these are r²SCAN+rVV10's, unless a key names another method. An atom's number is its place in the cell, and a bonded neighbour is any atom within about 1.3 times the sum of the covalent radii, which at a saddle can be a mere contact. Energies count from the surface before the step, with any arriving gas far away. A slab's gap and edges are those of the whole thin slab at its k-points, surface states and underside included, so they aren't the material's own. Where a molecule has no bound empty level, its LUMO is a state of its box. The dipole is the whole cell's, and is positive where its positive end is on top. Bader's charges are from VASP's smooth valence density, in basins that critic2 found, and in tests lay up to 0.23 e from those of our DFT code (about 6% of Si's, and 10% of H's). ", "in_order": [{"state": "the surface before the step", "is": "a minimum", "bonded_neighbours_Å": {"Cu77": "O69 1.89, Cu91 2.40, Cu85 2.43, Cu64 2.48, Cu84 2.53", "O94": "Cu82 1.80, Cu86 1.80, Cu89 1.81"}, "bader_charges_e": {"Cu77": 0.33, "O94": -1.03}, "gap_eV": {"r²SCAN+rVV10": 0.85, "HSE06-D3(BJ)": 2.01}, "band_edges_from_the_vacuum_eV": {"r²SCAN+rVV10": {"highest_filled": -5.04, "lowest_empty": -4.19}, "HSE06-D3(BJ)": {"highest_filled": -5.66, "lowest_empty": -3.64}}, "dipole_e_Å": 0.13}, {"state": "the arriving gas", "is": "a molecule of SF₄", "lengths_Å": {"F100–S97": 1.67}, "bonded_neighbours_Å": {"S97": "F98 1.56, F99 1.56, F100 1.67, F101 1.67", "F100": "S97 1.67"}, "bader_charges_e": {"S97": 2.6, "F100": -0.65}, "homo_lumo_gap_eV": {"r²SCAN+rVV10": 5.7, "HSE06-D3(BJ)": 7.05}}, {"state": "the adsorbed complex", "is": "a minimum off the path, the lowest that was found with the gas whole, which may lie at another site", "energy_eV": -0.92, "lengths_Å": {"F100–S97": 1.61, "F101–Cu79": 1.86, "S97–Cu89": 2.62}, "bonded_neighbours_Å": {"Cu79": "O71 1.83, F101 1.86, Cu88 2.78, Cu91 2.78", "Cu89": "O94 1.80, O73 1.86, S97 2.62, Cu58 2.77", "S97": "F98 1.56, F99 1.59, F100 1.61, F101 1.97, Cu89 2.62", "F100": "S97 1.61", "F101": "Cu79 1.86, S97 1.97"}, "bader_charges_e": {"Cu79": 0.58, "Cu89": 0.63, "S97": 2.3, "F100": -0.66, "F101": -0.64, "sum over the atoms from the gas": -0.26}, "gap_eV": {"r²SCAN+rVV10": 0.89, "HSE06-D3(BJ)": 1.88}, "dipole_e_Å": 0.05, "other_bonds_since_the_reactants": "Cu79–F101 and Cu89–S97 formed, and Cu79–Cu82 parted"}, {"state": "the path's start", "is": "no minimum, but the point from which DFT's free relaxation began, as the potential's search placed it", "energy_eV": -0.18, "lengths_Å": {"F100–S97": 1.69, "Cu77–F100": 3.32, "O94–S97": 3.24}, "other_bonds_since_the_reactants": "Cu57–Cu78, Cu58–Cu77, Cu77–Cu86, Cu77–Cu89 and Cu78–Cu85 formed, and Cu77–Cu85, Cu77–Cu91, Cu78–Cu86 and Cu79–Cu89 parted"}, {"state": "the path's end", "is": "a minimum", "energy_eV": -0.99, "lengths_Å": {"F100–S97": 2.19, "Cu77–F100": 1.83, "O94–S97": 2.04}, "bonded_neighbours_Å": {"Cu77": "F100 1.83, O69 1.84, Cu86 2.69, Cu89 2.79, Cu58 2.81", "O94": "Cu82 1.84, Cu89 1.87, Cu86 1.88, S97 2.04", "S97": "F98 1.57, F101 1.59, F99 1.61, O94 2.04", "F100": "Cu77 1.83"}, "bader_charges_e": {"Cu77": 0.59, "O94": -1.05, "S97": 2.43, "F100": -0.67, "sum over the atoms from the gas": -0.19}, "gap_eV": {"r²SCAN+rVV10": 0.88, "HSE06-D3(BJ)": 2.01}, "dipole_e_Å": -0.01, "other_bonds_since_the_reactants": "Cu57–Cu78, Cu58–Cu77, Cu63–Cu92, Cu77–Cu86, Cu77–Cu89, Cu78–Cu85, Cu78–Cu90, Cu79–Cu91 and 1 more formed, and Cu64–Cu77, Cu77–Cu84, Cu77–Cu85, Cu77–Cu91, Cu78–Cu86, Cu78–Cu92, Cu79–Cu89 and Cu80–Cu87 parted"}]}, "structures": {"about": "Positions in Å of the reacting groups and the atoms that hold them, with the vacuum along +z. The minima and saddles are r²SCAN+rVV10's. The slab is periodic in its plane, so two bonded atoms may be printed a cell apart.", "the path's start": "Cu58 7.21 9.89 11.32; O69 5.71 10.66 12.15; Cu77 6.19 9.42 13.52; Cu82 10.38 7.53 14.01; Cu84 4.43 7.59 13.84; Cu86 7.48 7.50 14.08; Cu89 8.71 9.92 13.99; O94 8.93 8.30 14.78; S97 7.98 9.11 17.77; F98 7.79 7.56 17.83; F99 7.08 9.56 18.96; F100 6.60 9.17 16.81; F101 9.22 8.93 18.87", "the path's end": "Cu58 7.20 9.87 11.47; O69 5.68 10.68 12.17; Cu77 6.00 10.38 13.96; Cu82 10.15 7.82 13.87; Cu84 4.11 7.71 13.83; Cu86 7.35 8.08 13.64; Cu89 8.76 10.63 13.63; O94 8.82 8.94 14.43; S97 8.37 9.45 16.36; F98 7.72 8.03 16.45; F99 7.96 9.74 17.89; F100 6.35 9.99 15.71; F101 9.81 8.94 16.79"}, "notes_on_the_results": {"doubts": ["This is the stoichiometric face, whose singly bonded Cu have sunk sideways, 1.6 Å from their sites, and move easily. A face without them may be more stable, and wasn't tried.", "By the path's start, Cu57–Cu78 formed too. The search didn't ask for that, and the energies include it.", "By the path's end, Cu63–Cu92, Cu78–Cu90 and Cu80–Cu88 formed, and Cu78–Cu92 and Cu80–Cu87 parted too. The search didn't ask for that, and the energies include it.", "By the path's start O75, O76, Cu77, Cu78, Cu83, Cu84, Cu91, Cu92 and O96 have already moved by over 1 Å, with Cu57–Cu78, Cu58–Cu77, Cu77–Cu86, Cu77–Cu89 and Cu78–Cu85 formed, and Cu77–Cu85, Cu77–Cu91, Cu78–Cu86 and Cu79–Cu89 parted. No saddle was located for that, and one may lie higher."]}, "run_times": ["search for the step's paths with the learned potential PET-MAD and D3(BJ) (101 atoms): 2,626 s on 16 vCPUs (AMD EPYC).", "starts for a second search with the learned potential PET-MAD and D3(BJ) (101 atoms): 348 s on 8 vCPUs (AMD EPYC).", "searches for saddles and their ends with a learned potential, and not DFT (101 atoms): 110 s on one shared H100.", "single points on a second search's paths with the learned potential PET-MAD and D3(BJ) (101 atoms): 107 s on 4 vCPUs (AMD EPYC).", "r²SCAN+rVV10 relaxation in VASP, with the learned potential PET-MAD choosing the steps, 10 runs (96 to 101 atoms): 642 to 3,750 s each on 32 vCPUs (AMD EPYC, Intel Xeon).", "r²SCAN+rVV10 single point in VASP, after a rough start in RPBE, 12 runs (96 to 101 atoms): 1,764 to 6,618 s each on 32 vCPUs (AMD EPYC, Intel Xeon).", "r²SCAN+rVV10 relaxation of a molecule in VASP, with the learned potential PET-MAD choosing the steps (5 atoms): 310 s on 8 vCPUs (AMD EPYC).", "r²SCAN+rVV10 single point of a molecule in VASP, after a rough start in RPBE (5 atoms): 101 s on 8 vCPUs (AMD EPYC).", "r²SCAN+rVV10 search for saddles and their ends in VASP, with the learned potential PET-MAD choosing the steps (101 atoms): 3,356 s on 32 vCPUs (Intel Xeon).", "rev-vdW-DF2 single point in VASP, after a rough start in RPBE, 4 runs (96 to 101 atoms): 1,095 to 2,079 s each on 16 vCPUs (AMD EPYC, Intel Xeon).", "RPBE single point in VASP, after a rough start in RPBE, 4 runs (96 to 101 atoms): 698 to 1,117 s each on 16 vCPUs (AMD EPYC, Intel Xeon).", "HSE06-D3(BJ) single point in VASP, after a rough start in RPBE, 4 runs (96 to 101 atoms): 4,319 to 9,910 s each on 32 vCPUs (AMD EPYC, Intel Xeon).", "rev-vdW-DF2 single point of a molecule in VASP, after a rough start in RPBE (5 atoms): 42 s on 8 vCPUs (AMD EPYC).", "RPBE single point of a molecule in VASP, after a rough start in RPBE (5 atoms): 24 s on 8 vCPUs (AMD EPYC).", "HSE06-D3(BJ) single point of a molecule in VASP, after a rough start in RPBE (5 atoms): 31 s on 8 vCPUs (AMD EPYC).", "r²SCAN+rVV10 force constants by finite differences in VASP, 3 runs (96 to 101 atoms): 3,960 to 12,692 s each on 32 vCPUs (AMD EPYC, Intel Xeon).", "r²SCAN+rVV10 force constants by finite differences in VASP (5 atoms): 965 s on 8 vCPUs (Intel Xeon)."]}